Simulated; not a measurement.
{"subject": "Diffusion of one Pt adatom on Al(111) under 3% of biaxial compression", "series": ["Adatoms on Al(111) under 3% of biaxial compression, in which the adatom changes", "Pt adatoms on Al(111), under strain, in which the biaxial strain changes"], "substrate": "The cell has Al₆₄ and one adatom, in 10.95 × 10.95 Å at 60°, and is 22.4 Å high. It was cut from the fcc crystal (a = 3.990 Å in r²SCAN+rVV10), with close-packed rows along x, and its lowest 32 atoms are held. The clean slab was relaxed in each semilocal method, also from one random shake, which found nothing lower by over 0.02 eV. No other reconstruction was tried, whatever the real face does.", "method": {"r²SCAN+rVV10": "Plane-wave PAW in the DFT code, with a cutoff of 570 eV (the middle of a smooth one), 3 × 3 k-points centred on Γ, Gaussian smearing of 0.15 eV extrapolated to zero, and a dipole correction. Sites and saddles were run without spin, unless a test of each found a lower magnetic state. Each site and saddle is converged to 0.03 eV/Å on DFT's own forces, and each saddle's DFT curvature along its path is negative or nearly zero, unless a doubt says otherwise. Forces had an SCF tolerance of 1e-6 eV an atom, which is looser than the default. Each energy had the default, and the program's search for lower electronic states.", "PBEsol": "Converged in the same way at its own lattice constant (+0.6%), with a cutoff of 420 eV. Its points began at r²SCAN+rVV10's, and it had no search of its own for other sites or paths.", "RPBE": "Converged in the same way at its own lattice constant (+1.9%), with a cutoff of 420 eV. Its points began at r²SCAN+rVV10's, and it had no search of its own for other sites or paths.", "search": "The learned potential PET-MAD-S v1.6.0, corrected to this case's 30 r²SCAN+rVV10 points, proposed the structures. From 6 unlike places it found 3 sites and traced 3 paths between sites, and 6 exchanges with one surface atom, of which DFT followed the lowest if it came within about 0.6 eV of the hops. Every energy here is DFT's, but which sites a saddle joins, and the stability of each point in other directions, rest on that corrected potential.", "left_out": "The energies have no zero-point or thermal part, and no spin–orbit coupling. The cell is neutral, and the surface has no defects but those named."}, "known_errors": ["No measurement on a strained, capped, alloyed or partly covered metal was compared. Against 87 measured barriers on flat faces, mostly of metals, r²SCAN+rVV10's median error is 26% (0.08 eV), more often too high than too low, which misses our mark of 20%. Between cases that share an adatom or a substrate and differ by over 0.1 eV, it has the right order in 169 of 186 pairs, with a mean error of 47% of the mean difference. The measurements have errors too, and those of different laboratories sometimes differ severalfold. On the 67 that all three have, the median errors are 25% in r²SCAN+rVV10, 26% in PBEsol and 19% in RPBE.", "Against 26 measured adsorption energies of metal atoms, nearly all on metals, r²SCAN+rVV10's median error is 26% (0.53 eV; always guessing the measured median gives 15%), and it binds too strongly in 21. That misses our mark of 10%.", "A harder search from other starts, begun on another potential, was made for 24 random cases of this sort. It changed none of 31 barriers by over 0.03 eV, and 2 more had a value in only one of the searches. Rearranged structures are only met by chance, and it met one over 0.1 eV below the usual search's lowest in 1 of those cases. In one its lowest site was 1.6 eV (20%) higher.", "In 15 random cases on flat metals, two more layers with a finer k-mesh and more vacuum changed barriers by a mean of 0.01 eV (2% of their mean size) and at most 0.03 eV, and adsorption energies by a mean of 0.04 eV (1% or less of their mean size) and at most 0.14 eV. In 1 case the larger cell gave no barrier. In one more the two cells' lowest sites were unlike structures, 2.8 eV apart.", "In 11 random cases on flat metals, a wider cell changed barriers by a mean of 0.01 eV (3% of their mean size) and at most 0.07 eV, and adsorption energies by a mean of 0.04 eV (1% of their mean size) and at most 0.11 eV. In one more the two cells' lowest sites were unlike structures, 1.1 eV apart."], "meanings": "An adsorption energy is from the clean slab and the free atom, and is negative where the atom binds. A barrier for hopping is the highest saddle on the lowest route that was found from the adatom's lowest site to a copy of it, less that site's energy. A structure counts as rearranged, and not as a site, if an atom of the slab has left its place, or if the adatom lies over 2 Å below where it would touch the slab from above (by covalent radii). In an exchange the adatom takes a surface atom's place, and that atom becomes the adatom. Its barrier also counts from the lowest site.", "energies_eV": {"barrier for hopping, in the easiest direction": {"r²SCAN+rVV10": 0.115, "PBEsol": 0.092, "RPBE": 0.111}, "barrier for exchange with a surface atom": {"r²SCAN+rVV10": 0.458, "PBEsol": 0.396, "RPBE": 0.445}, "adsorption energy": {"r²SCAN+rVV10": -6.192, "PBEsol": -6.522, "RPBE": -5.445}, "energy after an exchange, from the adatom's lowest site": {"r²SCAN+rVV10": -0.949}}, "agreement_between_methods": ["The barrier for hopping spans 0.023 eV among these 3 methods, or 22% of their mean size.", "The adsorption energy spans 1.077 eV among these 3 methods, or 18% of their mean size.", "Of the easiest hop and exchange, the easiest hop is lower in r²SCAN+rVV10, PBEsol and RPBE.", "They agree on the sign of each energy that more than one of them gives."], "rates_per_second": {"about": "At 25, 100, 250 and 400 °C, for crossing one copy of that saddle from the site that its barrier counts from, by transition-state theory with no tunnelling or recrossing. Every method takes r²SCAN+rVV10's prefactors, which treat the adatom alone, on a held slab, as a quantum harmonic oscillator. The prefactors haven't been checked against measurements, and an error of 0.1 eV in a barrier changes a rate 49-fold at 25 °C and 5.6-fold at 400 °C.", "hopping, in the easiest direction": {"prefactor": "2.4e12, 2.4e12, 2.4e12, 2.4e12 (from vibrations of 2.7, 2.7 and 4.3 THz at the site, and 3.0 and 4.2 THz across the saddle)", "note": "The barrier is under 3 kT from 100 °C in PBEsol, and from 250 °C in r²SCAN+rVV10 and RPBE. The motion is then no longer by separate hops, and the rate is only a scale.", "r²SCAN+rVV10": "2.8e10, 6.8e10, 1.9e11, 3.3e11", "PBEsol": "6.8e10, 1.4e11, 3.1e11, 4.9e11", "RPBE": "3.2e10, 7.7e10, 2.1e11, 3.6e11", "fastest_over_slowest": "2.4, 2, 1.7, 1.5"}, "exchange with a surface atom": {"prefactor": "2.4e12, 2.4e12, 2.4e12, 2.4e12 (assumed to be that for hopping in the easiest direction, so these rates may be tenfold off or more)", "r²SCAN+rVV10": "4.4e4, 1.6e6, 9.4e7, 9.0e8", "PBEsol": "4.9e5, 1.1e7, 3.7e8, 2.6e9", "RPBE": "7.3e4, 2.4e6, 1.2e8, 1.1e9", "fastest_over_slowest": "11, 6.9, 4, 2.9"}}, "routes_in_r²SCAN+rVV10": {"barrier for hopping, in the easiest direction": "Routes of this height span the whole plane. On the corrected potential one of them has 4 moves, of 0.7, 0.9, 0.9 and 0.7 Å, and advances by (1.4, -2.4) Å.", "barrier for exchange with a surface atom": "On the corrected potential the Al atom that is pushed out ends 2.0 Å from where the adatom was."}, "sites_and_saddles_in_r²SCAN+rVV10": {"lowest site": {"place": "an fcc hollow (above no atom of the second layer)", "nearest_neighbours_A": "3 Al at 2.36", "height_over_the_clean_slab's_outermost_atom_A": 1.7, "most_displaced_atom_of_the_slab": "Al, by 0.11 Å", "adatom's_Bader_charge_e": -1.97, "adatom's_Hirshfeld_moment_muB": 0.0, "change_in_the_work_function_eV": 0.02, "atoms_around_the_adatom_A": "Pt 0.00 0.00 0.00; Al 0.00 1.68 -1.65; Al 1.46 -0.84 -1.65; Al -1.46 -0.84 -1.65; Al 2.75 1.59 -1.70; Al 0.00 -3.18 -1.70; Al -2.76 1.59 -1.70"}, "saddle of the hop": {"energy_over_the_lowest_site_eV": 0.115, "place": "0.3 Å from an hcp hollow (above an atom of the second layer)", "nearest_neighbours_A": "2 Al at 2.33, 1 Al at 2.40", "height_over_the_clean_slab's_outermost_atom_A": 1.64, "most_displaced_atom_of_the_slab": "Al, by 0.19 Å", "adatom's_Hirshfeld_moment_muB": 0.0, "change_in_the_work_function_eV": 0.08, "adatom's_rough_share_of_the_motion_along_the_path": 0.55, "atoms_around_the_adatom_A": "Pt 0.00 0.00 0.00; Al 1.51 0.50 -1.70; Al -1.52 0.50 -1.70; Al 0.00 -1.91 -1.45; Al 0.00 2.81 -1.52; Al 2.78 -1.92 -1.65; Al -2.78 -1.92 -1.65; Al 0.00 -0.33 -3.98"}, "saddle of the exchange": {"energy_over_the_lowest_site_eV": 0.458, "nearest_neighbours_A": "1 Al at 2.32, 1 Al at 2.35, 1 Al at 2.43, 1 Al at 2.57", "height_over_the_clean_slab's_outermost_atom_A": 1.47, "most_displaced_atom_of_the_slab": "Al, by 1.96 Å, with its neighbours 1 Pt at 2.32, 1 Al at 2.57 Å", "adatom's_Hirshfeld_moment_muB": 0.0, "change_in_the_work_function_eV": 0.2, "adatom's_rough_share_of_the_motion_along_the_path": 0.4, "atoms_around_the_adatom_A": "Pt 0.00 0.00 0.00; Al 0.62 -2.23 0.20; Al -1.05 1.32 -1.63; Al 1.73 1.10 -1.31; Al -1.98 -1.20 -1.11; Al 3.07 -1.31 -1.34; Al 0.43 3.58 -1.43; Al 0.40 0.33 -3.85; Al -0.93 -3.72 -1.46; Al -3.70 1.09 -1.43"}, "end of the exchange": {"energy_over_the_lowest_site_eV": -0.949, "nearest_neighbours_A": "1 Al at 2.52, 1 Al at 2.55, 2 Al at 2.60, 1 Al at 2.63, 1 Al at 2.66, 1 Al at 2.72, 1 Al at 2.75, 1 Al at 2.86", "height_over_the_clean_slab's_outermost_atom_A": -0.26, "most_displaced_atom_of_the_slab": "Al, by 2.19 Å, with its neighbours 1 Pt at 2.52, 1 Al at 2.67, 1 Al at 2.83 Å", "place": "in the place of the atom that it pushed out", "adatom's_Hirshfeld_moment_muB": 0.0, "change_in_the_work_function_eV": 0.11, "atoms_around_the_adatom_A": "Pt 0.00 0.00 0.00; Al -0.80 -0.97 2.19; Al 1.23 2.22 0.24; Al -0.14 1.46 -2.15; Al 2.59 -0.16 0.25; Al 1.24 -0.95 -2.11; Al -1.50 2.17 0.27; Al -1.50 -0.94 -2.06; Al 1.12 -2.48 0.37; Al -2.83 -0.22 0.37; Al -1.59 -2.65 0.27; Al 2.63 1.44 -2.12; Al -2.90 1.42 -2.08; Al -0.15 -3.34 -2.07"}, "other site 1": {"energy_over_the_lowest_site_eV": 0.095, "place": "an hcp hollow (above an atom of the second layer)", "nearest_neighbours_A": "3 Al at 2.35", "height_over_the_clean_slab's_outermost_atom_A": 1.67, "most_displaced_atom_of_the_slab": "Al, by 0.10 Å", "adatom's_Bader_charge_e": -2.07, "adatom's_Hirshfeld_moment_muB": 0.0, "change_in_the_work_function_eV": 0.07, "atoms_around_the_adatom_A": "Pt 0.00 0.00 0.00; Al 0.00 -1.68 -1.65; Al 1.45 0.84 -1.65; Al -1.46 0.84 -1.64; Al 2.76 -1.59 -1.66; Al -2.77 -1.59 -1.67; Al 0.00 3.20 -1.67; Al 0.00 0.00 -4.00"}}, "clean_surface": {"work_function_eV": {"r²SCAN+rVV10": 4.14, "PBEsol": 4.13, "RPBE": 4.01}}, "free_atom": {"moment_muB": {"r²SCAN+rVV10": 2.0, "PBEsol": 2.0, "RPBE": 2.0}, "has_fractional_occupations_in": ["PBEsol"]}, "run_times": ["r²SCAN+rVV10 relaxation of a bulk metal in the DFT code (1 atoms): 7 s on 8 vCPUs (AMD EPYC).", "r²SCAN+rVV10 relaxation of a clean slab (64 atoms): 68 s on 16 vCPUs (AMD EPYC).", "search for sites and paths on the learned potential PET-MAD-S v1.6.0 (65 atoms): 618 s on 8 vCPUs (AMD EPYC).", "r²SCAN+rVV10 single points that steer the search in the DFT code, 7 runs (65 atoms): 9 to 16 s each on one H100.", "search for sites and paths on the learned potential PET-MAD-S v1.6.0, corrected to the DFT points so far, 5 runs (65 atoms): 247 to 408 s each on 8 vCPUs (AMD EPYC, Intel Xeon).", "r²SCAN+rVV10 points that settle a minimum, and its search for lower states, in the DFT code, 3 runs (65 atoms): 27 to 32 s each on one H100.", "r²SCAN+rVV10 points that settle a saddle, and its search for lower states, in the DFT code, 4 runs (65 atoms): 31 to 53 s each on one H100.", "r²SCAN+rVV10 single point of a clean slab, with the search for lower states, in the DFT code (64 atoms): 15 s on one H100.", "r²SCAN+rVV10 states of a free atom in the DFT code (1 atoms): 323 s on 8 vCPUs (AMD EPYC).", "r²SCAN+rVV10 single points for the adatom's vibrations in the DFT code, 2 runs (65 atoms): 17 to 45 s each on one H100.", "PBEsol relaxation of a bulk metal in the DFT code (1 atoms): 5 s on 8 vCPUs (AMD EPYC).", "PBEsol relaxation of a clean slab, 2 runs (64 atoms): 31 to 43 s each on 16 vCPUs (AMD EPYC, Intel Xeon).", "PBEsol single point of a clean slab, with the search for lower states, in the DFT code (64 atoms): 60 s on 16 vCPUs (AMD EPYC).", "PBEsol states of a free atom in the DFT code (1 atoms): 16 s on 8 vCPUs (AMD EPYC).", "PBEsol points that settle a minimum, and its search for lower states, in the DFT code, 2 runs (65 atoms): 30 to 31 s each on one H100.", "PBEsol points that settle a saddle, and its search for lower states, in the DFT code, 3 runs (65 atoms): 22 to 67 s each on one H100.", "RPBE relaxation of a bulk metal in the DFT code (1 atoms): 6 s on 8 vCPUs (AMD EPYC).", "RPBE relaxation of a clean slab, 2 runs (64 atoms): 24 to 107 s each on 16 vCPUs (Intel Xeon).", "RPBE single point of a clean slab, with the search for lower states, in the DFT code (64 atoms): 262 s on 16 vCPUs (Intel Xeon).", "RPBE states of a free atom in the DFT code (1 atoms): 24 s on 8 vCPUs (AMD EPYC).", "RPBE points that settle a minimum, and its search for lower states, in the DFT code, 2 runs (65 atoms): 19 to 20 s each on one H100.", "RPBE points that settle a saddle, and its search for lower states, in the DFT code, 3 runs (65 atoms): 24 to 46 s each on one H100."]}